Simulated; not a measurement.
{"formula": "Na6CuF8", "space_group": "I4/mmm", "property": "band gap", "method": {"name": "HSE06, without phonons or spin–orbit coupling", "program": "dft", "known_error": "In our tests on 44 magnetic insulators of 3d metals, HSE06 missed the measured gap, mostly an edge of absorption, by 0.7 eV on average, and was usually too wide."}, "notes": ["The least direct gap is taken within one spin.", "Excitations within a partly filled d shell can absorb light far below this gap.", "Coordinates of k are in the reciprocal axes of the conventional cell.", "The remaining notes are on the crystal's structure and ground state.", "r²SCAN can choose the wrong magnetic order, or give one to a crystal that really has none."], "caution": "The crystal's structure or ground state is in some doubt; see the notes after the results.", "values": {"band_gap_eV": 4.49, "gap_type": "indirect", "valence_top_at": "Γ", "conduction_bottom_at": "zone-boundary point k = (0.5, 0.5, 0.5)", "least_direct_gap_eV": 4.54, "least_direct_gap_at": "zone-boundary point k = (0.5, 0.5, 0.5)", "sizes_of_the_largest_moments_within_atomic_spheres_μB": {"Cu": 0.83}}, "structure": {"cell": {"a": 6.439, "c": 9.248}, "sites": [["Na", "4c", 0, 0.5, 0], ["Na", "8f", 0.25, 0.25, 0.25], ["Cu", "2a", 0, 0, 0], ["F", "4d", 0, 0.5, 0.25], ["F", "4e", 0, 0, 0.243], ["F", "8h", 0.213, 0.213, 0]], "relaxed_in": "r²SCAN", "starting_structure": "a calculated one, made by putting other elements into a structure from the Materials Project or the Crystallography Open Database and relaxing it with the learned potential PET-OMat"}, "ground_state": {"method": "r²SCAN", "program": "dft", "energy_above_hull_meV_per_atom": 14, "band_gap_eV": 1.19, "magnetic_order": "ferromagnetic", "kind_of_order_is_decided_in_this_method": false}, "notes_on_the_results": {"notes": ["Both edges belong to the minority spin.", "The remaining notes are on the crystal's structure and ground state.", "The crystal's relaxation began in space group Fm-3m with 15 atoms in the primitive cell, and didn't keep that symmetry.", "The magnetic order is undecided, since the lowest states are too close to rank with confidence."]}, "run_times": {"this_property": ["HSE06 single point with band energies (15 atoms, 75 k-points, bands at 5 k-points, spin-polarised): 44 s on 16 vCPUs (Intel Xeon)."]}}